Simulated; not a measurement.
{"formula": "Ca2Fe2O5", "space_group": "Pnma", "property": "the elastic constants, and the bulk, shear and Young's moduli", "method": {"name": "small strains, starting from the crystal as relaxed in r²SCAN+rVV10", "program": "our DFT code", "run_in": "r²SCAN+rVV10", "as_run": ["Our DFT code strained the relaxed crystal, in r²SCAN+rVV10."], "in_general": "The cell is strained slightly along each independent direction, its atoms are relaxed, and the elastic constants are read from the stresses, in the ground state's own method and magnetic order. The moduli are Hill's means for a dense polycrystal at 0 K. They say how a perfect crystal gives at first, and nothing of when it yields or breaks. Our DFT code, VASP or ABINIT gives the forces and stresses, and our own scripts fit the constants to them. Outside our DFT code they also relax the atoms, and they correct VASP's stress for its cutoff."}, "notes": ["Our DFT code strained the relaxed crystal, in r²SCAN+rVV10."], "values": {"bulk_modulus_in_GPa": 141, "shear_modulus_in_GPa": 59, "Young's_modulus_in_GPa": 155}, "structure": {"cell": {"a": 5.403, "b": 14.642, "c": 5.56}, "sites": [["Ca", "8d", 0.0249, 0.1084, 0.479], ["Fe", "4a", 0, 0, 0], ["Fe", "4c", 0.054, 0.25, 0.9363], ["O", "4c", 0.3998, 0.25, 0.872], ["O", "8d", 0.0275, 0.6403, 0.9248], ["O", "8d", 0.2318, 0.5175, 0.2679]], "relaxed_in": "r²SCAN+rVV10", "starting_structure": "a measured one from the Crystallography Open Database"}, "notes_on_the_results": {"notes": ["Elastic constants in GPa (atoms relaxed under strains of about 1%, x along a and y in the plane of a and b): C₁₁ = 212, C₁₂ = 97.8, C₁₃ = 99.3, C₂₂ = 211, C₂₃ = 114, C₃₃ = 230, C₄₄ = 67.3, C₅₅ = 51.3, C₆₆ = 64.2.", "A polycrystal, by Hill's mean: bulk modulus 141 GPa, shear modulus 59.0 GPa, Young's modulus 155 GPa, Poisson's ratio 0.32."]}, "run_times": {"this_calculation": ["Our DFT code, r²SCAN+rVV10 relaxation in a fixed cell for the elastic constants, 7 runs (36 atoms, 50 k-points, spin-polarised): from 2.6 min (5 steps) to 4.0 min (6 steps) on 16 vCPUs (AMD EPYC), summing to 24 min."]}}